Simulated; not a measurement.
{"formula": "LaSbO2Se", "space_group": "Cmcm", "property": "refractive index and optical absorption", "method": {"name": "r²SCAN by independent particles, moved to HSE06's gap, without excitons, local fields, phonons or spin–orbit coupling", "program": "dft", "known_error": "In our tests on 54 crystals with direct gaps over 1.2 eV, it missed the refractive index measured below the gap by 3% on average, while Abbe numbers were about a quarter too high, and absorption near the edge was often only half the measured."}, "notes": ["If p, d or f levels of Sb form a band edge, spin–orbit coupling mixes them, which can brighten a weak or forbidden transition, though not one that parity forbids, and can shrink the spread between polarisations. r²SCAN misplaces the f levels of La, so the transitions from or to them are unreliable.", "The onsets share the error of HSE06's gap. In our tests on 150 semiconductors to which it gave 1 to 4 eV, HSE06 missed the measured gap by 0.3 eV on average, and was up to about 1 eV too narrow in ionic ones.", "Coordinates of k are in the reciprocal axes of the conventional cell.", "The remaining notes are on the crystal's structure and ground state.", "The gap in r²SCAN is typically 20 to 30% too narrow, by our tests."], "caution": "Some of these results are doubtful; see the notes after them.", "values": {"refractive_index_at_long_wavelengths": 2.61, "electronic_permittivity": 6.82, "refractive_index_at_589_nm": 2.79, "refractive_index_at_589_nm_by_polarisation": {"along a": 2.86, "along b": 2.67, "along c": 2.83}, "birefringence_at_long_wavelengths": 0.151, "birefringence_at_589_nm": 0.191, "abbe_number": 12, "onset_of_direct_absorption_at_1_per_μm_eV": 3.39, "onset_above_band_gap_eV": 0.28, "onset_of_direct_absorption_at_10_per_μm_eV": 3.83, "direct_absorption_at_589_nm_per_μm": 0, "efficiency_of_an_ideal_solar_cell_0.5_μm_thick_by_direct_absorption_percent": 1.6}, "structure": {"cell": {"a": 5.582, "b": 12.04, "c": 5.487}, "sites": [["La", "4c", 0, 0.1264, 0.25], ["Sb", "4c", 0, 0.4185, 0.25], ["O", "8e", 0.2689, 0, 0], ["Se", "4c", 0, 0.7541, 0.25]], "relaxed_in": "r²SCAN", "starting_structure": "a calculated one from the Alexandria database"}, "ground_state": {"method": "r²SCAN", "program": "dft", "energy_above_hull_meV_per_atom": 47, "magnetic_order": "none"}, "notes_on_the_results": {"notes": ["Every transition is moved up by 0.46 eV, which makes the least direct gap 3.35 eV, as in HSE06. The band gap in HSE06 is 3.11 eV, and without phonons nothing is absorbed between the two.", "The transition across r²SCAN's least direct gap, at the zone-boundary point k = (0, 1, 0), is forbidden or nearly so: its Kane energy 2|p|²/m is under 0.01 eV. The first transition at that point whose mean Kane energy is 1 eV or more lies 0.47 eV higher.", "Some polarisation reaches 1 per μm at 3.37 eV, and at 3.77 eV all of them do, a spread of 0.40 eV. By axis, it is first reached at 3.37 eV along a, 3.51 eV along b and 3.77 eV along c.", "Up to 10 eV, the mean ε₂, smoothed by 0.1 eV, has peaks of 15 at 4.5 eV and 7.6 at 6.8 eV.", "Sunlight (AM1.5G) offers 1.3 mA/cm² above the band gap of 3.11 eV, of which a film 500 nm thick on a mirror, with no reflection at its front, absorbs 0.6 by direct transitions. With only the radiative loss of a perfect absorber with that gap, a film's efficiency would be 1.6%.", "Spin–orbit coupling, which is left out, narrows the least direct gap by 0.09 eV, and may move the onsets by as much."]}, "run_times": {"this_property": ["HSE06 single point with band energies (10 atoms, 48 k-points, bands at 5 k-points): 22 s on 16 vCPUs (AMD EPYC).", "r²SCAN single point with independent-particle optics, 2 runs (10 atoms, 96 k-points): 14 s (1 k-point for the optics, 43 empty bands) and 4.9 min (61 empty bands, k·p interpolation between the k-points) on 4 vCPUs (AMD EPYC).", "Together these used 26 vCPU-minutes."]}}